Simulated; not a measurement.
{"material": "amorphous Si₀.₈Sr₀.₂O₁.₈ on GaN", "family": "amorphous insulators on GaN and silicon carbide", "design": {"channel": "GaN", "host": "Si", "guest": "Sr", "share": 0.2, "nitrogen": 0}, "what": "band alignment of amorphous Si₀.₈Sr₀.₂O₁.₈ on GaN(0001)", "method": "The line-up is the mean of 10 stacks in r²SCAN, and the insulator's edges are the median of 6 vibrating cells in dielectric-dependent PBE0. All were quenched with the learned potential PET-MAD. The channel's edges are HSE06's, with spin–orbit coupling. The code is our DFT code, but for the channel's lattice and spin–orbit shift and the permittivity, which are VASP's. The interfaces are abrupt, with no interlayer. A stack has a gap if r²SCAN gives it over 0.3 eV at its one k-point. The others are averaged in, and the barriers are unsound if they are the majority. The optical permittivity is from r²SCAN in VASP.", "check_against_measurements": {"summary": "Barriers for holes were compared with 18 photoemission values from three groups, mostly of simple oxides on GaN. A change of insulator within one group's values was 0.63 eV off, against 1.03 eV for predicting no change, but among the metal oxides alone it was hardly better than predicting no change. Barriers for electrons failed the same check (1.6 eV off, no better than no change), and oxynitrides, the interface's own dipole and the other properties are unchecked.", "properties": {"barrier for holes": {"bar": "missed, with an error in a change of 0.63 eV, where 0.5 was allowed and predicting no change gives 1.03", "least_change_taken_as_resolved": "0.65 eV"}}, "failed": {"barrier for electrons": "an error in a change of 1.63 eV, against a bar of 0.50 and 1.60 for predicting no change"}}, "known_limit": "Against 12 measured cases on GaN and SiC, ten of this method's conduction edges were within about 0.8 eV, as often high as low. MgO's was about 3 eV too low, and that of an oxide of Al and Ti 1.5 eV too high. So a change in the barrier for electrons between insulators was no better than predicting none.", "caveats": ["By our own rule, a cell is partly crystallised if its cations' strongest Bragg peak is over half a perfect crystal's. Glassy ones have 0.15 to 0.4 of it, and some lie between.", "The hybrid's gaps of these glasses can miss those of real films by about 2 eV either way. Silica's is 9.9 eV against a measured 8.9 (Afanas'ev and Stesmans, 2000), and MgO's barriers on GaN are 2.3 eV for holes and 0.1 for electrons, against a measured 1.2 and 2.8 (Supardan and colleagues, 2019)."], "against_photoemission": "This very pair wasn't compared. In the check's SiO₂ on GaN, the barrier for holes is within 0.1 eV of the median of 2 series of measurements (whose values span 1.2 eV). This design may miss by another amount.", "percent_of_stacks_with_a_gap": 100.0, "channel_gap_ev": 3.154, "values": {"electron_barrier_ev": 3.203, "hole_barrier_ev": 1.838, "insulator_gap_ev": 8.194, "density_g_cm3": 2.6, "optical_permittivity": 2.25}, "standard_errors_of_sampling": {"electron_barrier_ev": 0.228, "hole_barrier_ev": 0.273, "insulator_gap_ev": 0.12, "density_g_cm3": 0.049, "optical_permittivity": 0.033}, "partly_crystallised_but_counted_with_the_rest": {"stacks": "0 of 10", "cells_of_the_glass": "0 of 6"}, "definitions": "The barrier for holes is the channel's valence edge less the insulator's, and that for electrons is the insulator's conduction edge less the channel's. By our own rule, the glass's valence edge passes over one filled level for every 20 anions, which in oxides usually puts it 0.2 to 0.7 eV under the highest, and with nitrogen can put it further. Its conduction edge passes over up to as many empty levels that are spread over fewer than ten atoms.", "run_times": ["r²SCAN and HSE06 on the channel's crystal in our DFT code (4 atoms): 11 s on 16 vCPUs (Intel Xeon).", "melt, quench and vibrations of the glass with PET-MAD, 6 runs (112 atoms): 2,653 to 2,902 s each on 4 vCPUs (AMD EPYC).", "r²SCAN relaxation of the glass in our DFT code, 6 runs (112 atoms): 242 to 534 s each on 16 vCPUs (AMD EPYC, Intel Xeon).", "levels of the glass in our DFT code, once with HSE06 and twice with dielectric-dependent PBE0, 6 runs (112 atoms): 227 to 497 s each on 16 vCPUs (AMD EPYC, Intel Xeon).", "melt and quench of the insulator on the channel with PET-MAD, 10 runs (289 atoms): 871 to 1,677 s each on 16 vCPUs (AMD EPYC, Intel Xeon).", "r²SCAN relaxation of the stack in our DFT code, 10 runs (379 atoms): 331 to 816 s each on 16 vCPUs (AMD EPYC, Intel Xeon)."]}